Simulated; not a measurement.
{"formula": "Sr4RhO6", "space_group": "R-3c", "property": "lattice thermal conductivity", "of": {"temperature_K": 600}, "method": {"name": "the phonons' Boltzmann equation with three-phonon, four-phonon and isotope scattering but none by spins, and wave-like tunnelling between branches, on forces from r²SCAN", "program": "The DFT code, phono3py 4.13 and FourPhonon 1.3, with our own scripts for the force constants", "known_error": "Our test against measurement left out runs that failed such a check."}, "notes": ["The crystal is taken as perfectly ordered, and any mixing of its elements on one kind of site, as in a solid solution, would usually lower the conductivity, and greatly if their masses differ widely.", "An element's sites are numbered in the order in which the structure lists them.", "Wavevectors q are in the reciprocal axes of the conventional cell.", "The remaining notes are on the crystal's structure and ground state.", "r²SCAN can choose the wrong magnetic order, or give one to a crystal that really has none."], "caution": "Some of these results are doubtful; see the notes after them.", "values": {"conductivity_W_per_m_K": null}, "structure": {"cell": {"a": 9.725, "c": 11.852}, "sites": [["Sr", "6a", 0, 0, 0.25], ["Sr", "18e", 0.3677, 0, 0.25], ["Rh", "6b", 0, 0, 0], ["O", "36f", 0.0267, 0.1842, 0.4009]], "relaxed_in": "r²SCAN", "starting_structure": "a calculated one from the Materials Project"}, "ground_state": {"method": "r²SCAN", "program": "dft", "energy_above_hull_meV_per_atom": 0, "magnetic_order": "ferromagnetic", "kind_of_order_is_decided_in_this_method": false}, "notes_on_the_results": {"notes": ["The conductivity isn't settled, since the fitted force constants miss the cubic forces by 36.3%, where the limit is 25%. That is a failure of the fit, which in a magnet or a metal can come of the electrons changing their state as the atoms move.", "The solution itself came to 2.03 W/(m K), as a mean over directions. That and the figures below may be far off, and count as no values. The force constants were fitted to the forces in 64 randomly displaced supercells, without the long-range forces of Born charges, for which the crystal's gap in r²SCAN is too narrow.", "By direction, the solution came to 1.85 W/(m K) in the plane of a and b, and 2.38 along c.", "The forces are those of the ferromagnetic state that was calculated, at 0 K. Its spins then have less symmetry than the crystal, so the fit averages the force constants over their domains, and misses the harmonic forces by 7.6%. Heat that the spins carry is left out, and so is their scattering of phonons. That scattering would lower the lattice's part, above all where the spins are disordered. In our test at 300 K, MnF₂, MnO and MnTe, and NiO and Fe₂O₃ with a U, came out at 0.7 to 1.4 times their measured conductivities, but Cr₂O₃ at 3.4 times.", "The heat capacity is 2.70 MJ/(m³ K). In displacements as large as classical thermal motion's, the cubic forces are 23% of the harmonic ones. The strongest bonds set that figure, which says little of a loosely held atom. Over all the modes, most of which carry little heat, the phonons' widths are on average 5.2% of their frequencies. Four-phonon collisions make 6% of the scattering of those that carry the heat.", "Half of the heat is carried by phonons below 70 cm⁻¹, and nine tenths below 216, in a spectrum that reaches 555. Half is carried by free paths of over 6.8 nm, in modes that hold 1.3% of the heat capacity. Half is carried by phonons that are faster than 2.7 km/s, and half by those that live longer than 2.4 ps. These medians follow whichever modes still carry the heat, so more scattering can raise them.", "By frequency, in steps of 50 cm⁻¹ from zero, the shares of the heat are 31, 40, 13, 5, 3, 1, 1 and 2%, with 5% above 400. By branch, counted from the lowest at each wavevector, the first 6 carry 18, 19, 24, 5, 5 and 1%, and the other 60 together 28%.", "These are the 8 modes with the largest shares of the heat on this mesh of 375 wavevectors, each with its number of equivalent wavevectors, its frequency, speed and lifetime, and their joint share: branch 3 at q = (1/5, 0, 0), ×6, 40 cm⁻¹, 4.9 km/s, 7.7 ps, 5.3%; branch 3 at q = (0, 0, 1/5), ×2, 34 cm⁻¹, 5.9 km/s, 16 ps, 3.6%; branch 3 at q = (0, 1/5, 1/5), ×6, 52 cm⁻¹, 5.1 km/s, 4.7 ps, 2.8%; branch 3 at q = (1/5, 0, 1/5), ×6, 50 cm⁻¹, 5.2 km/s, 4.4 ps, 2.6%; branch 1 at q = (1/5, 0, 0), ×6, 20 cm⁻¹, 2.7 km/s, 13 ps, 2.5%; branch 2 at q = (1/5, 0, 0), ×6, 24 cm⁻¹, 3.1 km/s, 8.9 ps, 2.3%; branch 2 at q = (1/5, 0, 1/5), ×6, 31 cm⁻¹, 3.1 km/s, 9.6 ps, 2.1%; branch 2 at q = (0, 1/5, 1/5), ×6, 31 cm⁻¹, 3.1 km/s, 9.3 ps, 2.0%. The modes nearest Γ also stand for the longer waves that the mesh misses, so their shares, and those of the lowest frequencies, depend on the mesh.", "It would be 5% higher without four-phonon scattering, the same with one isotope of each element, and the same by relaxation times, which treat every collision as resisting the flow. Tunnelling between modes gives 28% of it, or 0.58 W/(m K), which is left out of the shares of the heat above. Our own correction for the longest sound waves, which phono3py's mesh samples poorly, gives 8% of the conductivity. In grains of 100 nm, whose walls scatter every phonon, it is 1.84 W/(m K), or 91% as much. Of the heat in those grains, tunnelling aside, half is carried below 75 cm⁻¹ and nine tenths below 236, and the lowest three branches carry 56%. With the bulk crystal's tunnelling, the conductivity within such a grain is 1.69 W/(m K) along a, 1.69 along b and 2.14 along c. Tunnelling isn't calculated again for the mean values without four-phonon scattering, with one isotope of each element and in grains, but is held at 0.58 W/(m K).", "By the fitted force constants, the lowest optical mode at Γ is 75 cm⁻¹, with 88% of its kinetic energy on Sr (52% on Sr1 and 36% on Sr2) and 12% on O; and the lowest mode of the waves that double the cell, at q = (1/2, 0, 1/2), is 63 cm⁻¹, moving the atoms mostly perpendicular to c, with 76% of its kinetic energy on Sr (50% on Sr2 and 26% on Sr1), 13% on O and 11% on Rh.", "At 600 K its phonons are strongly damped. Heat then also shifts their frequencies, which is left out, and can change the value by a third or more.", "A separate calculation of its harmonic spectrum, by frozen waves, found no imaginary mode at its own wavevectors.", "The remaining notes are on the crystal's structure and ground state.", "The magnetic order is undecided, since the lowest states are too close to rank with confidence.", "A distortion to a lower symmetry strains the crystal by up to 0.8% and shifts atoms by up to 0.04 Å, which is averaged out in the structure that is given.", "Without a U, the gap in r²SCAN of a compound with moments on an open d shell can be several times too narrow.", "The ground state leaves out spin–orbit coupling, which is strong on Rh, and can change or remove the moments, and with them the order and any gap."]}, "run_times": {"this_property": ["Drawing of randomly displaced supercells: 2 s on 4 vCPUs (Intel Xeon).", "r²SCAN single point, 68 runs (spin-polarised): from 99 s (66 atoms, 18 k-points) to 13 min (110 atoms, 12 k-points) on 16 vCPUs, summing to 4.9 h.", "phono3py and FourPhonon, phonon Boltzmann transport with three-phonon scattering and randomly sampled four-phonon processes, after a fit of force constants to given forces (22 atoms, 375 three-phonon q-points): 5.2 min on 16 vCPUs (AMD EPYC).", "Together these used 79 vCPU-hours."]}}